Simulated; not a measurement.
{"formula": "Yb3Cu6Sn5", "space_group": "Immm", "property": "Bader charges", "method": {"name": "r²SCAN, with Bader's analysis of the density", "program": "our DFT code", "known_error": "In our tests on over 100 crystals, our DFT code's and VASP's mean charges of an element differed by 0.01 e in the median, and by about 0.3 e at most, in perchlorates, where our DFT code's match a calculation with all the electrons."}, "notes": ["Sites are numbered by element in the order of the structure's list, and are given only where an element's atoms differ by 0.05 e or more.", "A Bader charge is not an oxidation state: in a salt it's usually smaller, and in an alloy it also counts how the atoms share the space.", "Our own script averages the atoms' charges, and gives any maximum of the density on a bond between two like atoms of a non-metal or metalloid to those atoms.", "Electrons between the atoms, as in an electride, count as an atom's unless the density has a maximum there.", "The values leave out spin–orbit coupling.", "The remaining notes are on the crystal's structure and ground state.", "r²SCAN binds trivalent Yb too weakly, by about 0.6 eV for each Yb atom beyond its usual error, and divalent YbCl₂ by 0.4, in our tests against measurement. It also puts Yb's filled 4f levels too high, which narrows the gap of a compound of divalent Yb or closes it."], "caution": "The crystal's structure or ground state is in some doubt; see the notes after the results.", "structure": {"cell": {"a": 4.332, "b": 9.879, "c": 12.651}, "sites": [["Yb", "2a", 0, 0, 0], ["Yb", "4i", 0, 0, 0.3084], ["Cu", "4h", 0, 0.1916, 0.5], ["Cu", "8l", 0, 0.2829, 0.12], ["Sn", "2d", 0.5, 0, 0.5], ["Sn", "8l", 0, 0.3475, 0.3311]], "relaxed_in": "r²SCAN", "starting_structure": "a measured one from the Crystallography Open Database"}, "values": {"mean_charges_e": {"Yb": 1.39, "Cu": -0.34, "Sn": -0.43}, "charges_of_unlike_sites_e": {"Cu1": -0.24, "Cu2": -0.39, "Sn1": -0.28, "Sn2": -0.46}, "mean_basin_volumes_Å3": {"Yb": 16.8, "Cu": 15.7, "Sn": 25.3}}, "ground_state": {"method": "r²SCAN", "program": "our DFT code", "energy_above_hull_meV_per_atom": 2, "magnetic_order": "none"}, "notes_on_the_results": {"notes": ["The remaining notes are on the crystal's structure and ground state.", "Spin–orbit coupling takes the ground state's density of states at the Fermi level from 0.66 to 1.49 per eV per atom. So large a change may come from a sharp peak, and is then unreliable."]}, "run_times": {"this_property": ["Our DFT code, r²SCAN single point with Bader charges (14 atoms, 324 k-points): 45 s on 16 vCPUs (AMD EPYC)."]}}